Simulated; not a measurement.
{"formula": "C8H11NO7", "space_group": "P-1", "property": "electronic permittivity and Born charges", "method": {"name": "HSE06 perturbation theory, with the ions held, on the structure from r²SCAN+rVV10", "program": "dft", "known_error": "In our tests of HSE06 on 19 crystals without moments, the electronic permittivity was typically 2% from the measured one, and at worst 35% too low, but no tested crystal was molecular or hydrogen-bonded."}, "notes": ["The indices and the reflectance, at normal incidence, hold well below the gap and above the vibrations, and the polarisability is by Clausius and Mossotti's relation. A single permittivity is a mean over directions, and the single index and the reflectance follow from the mean electronic permittivity. The principal indices are listed lowest first, and the birefringence is their spread.", "Tensors have x along a and y in the plane of a and b, and a Born tensor is that of the atom at its site's listed position, with a row for each direction of the field. An element's sites are numbered in the structure's order.", "The structure's stability wasn't tested in HSE06.", "The remaining notes are on the crystal's structure and ground state.", "The gap in r²SCAN+rVV10 is typically 20 to 30% too narrow, by our tests."], "structure": {"cell": {"a": 6.582, "b": 8.942, "c": 9.278, "alpha": 100.55, "beta": 109.94, "gamma": 112.3}, "sites": [["C", "2i", 0.0403, 0.2101, 0.3066], ["C", "2i", 0.175, 0.3838, 0.4347], ["C", "2i", 0.1869, 0.5286, 0.395], ["C", "2i", 0.2908, 0.4024, 0.6004], ["C", "2i", 0.3095, 0.6914, 0.5167], ["C", "2i", 0.4136, 0.5642, 0.7219], ["C", "2i", 0.4265, 0.7096, 0.6826], ["C", "2i", 0.4343, 0.1168, 0.1861], ["H", "2i", 0.0861, 0.238, 0.7687], ["H", "2i", 0.1008, 0.5144, 0.2673], ["H", "2i", 0.1284, 0.8157, 0.165], ["H", "2i", 0.123, 0.3844, 0.9327], ["H", "2i", 0.1511, 0.2063, 0.9456], ["H", "2i", 0.1805, 0.9315, 0.9255], ["H", "2i", 0.1931, 0.1626, 0.5396], ["H", "2i", 0.3005, 0.7067, 0.0042], ["H", "2i", 0.4075, 0.9289, 0.5782], ["H", "2i", 0.4387, 0.6815, 0.1607], ["H", "2i", 0.4979, 0.5772, 0.8492], ["O", "2i", 0.0421, 0.0824, 0.3404], ["O", "2i", 0.0808, 0.8004, 0.843], ["O", "2i", 0.2828, 0.2641, 0.6448], ["O", "2i", 0.2991, 0.6191, 0.0519], ["O", "2i", 0.3112, 0.8269, 0.4726], ["O", "2i", 0.3126, 0.1032, 0.0399], ["O", "2i", 0.4391, 0.9893, 0.224], ["N", "2i", 0.0574, 0.2549, 0.8709]], "relaxed_in": "r²SCAN+rVV10", "starting_structure": "a measured one from the Crystallography Open Database"}, "values": {"electronic_permittivity": 2.74, "refractive_index": 1.66, "principal_refractive_indices": [1.456, 1.684, 1.806], "birefringence": 0.35, "reflectance_below_the_gap": 0.061, "electronic_polarisability_Å3_per_formula_unit": 19.4, "electronic_permittivity_tensor": [[2.17, -0.17, 0.09], [-0.17, 2.98, 0.23], [0.09, 0.23, 3.06]], "born_charges_e": [{"site": "C1", "mean": 1.94, "tensor": [[0.78, -0.45, 0.34], [-0.34, 2.02, 0.58], [0.38, 0.27, 3.01]]}, {"site": "C2", "mean": -0.38, "tensor": [[-0.04, 0.02, 0], [0.11, -0.6, -0.24], [0.13, -0.87, -0.49]]}, {"site": "C3", "mean": -0.05, "tensor": [[-0.15, 0.06, 0.14], [-0.02, -0.2, -0.32], [-0.14, 0.69, 0.2]]}, {"site": "C4", "mean": 0.48, "tensor": [[0.18, -0.37, -0.04], [-0.3, 1.55, -0.23], [0.1, -0.72, -0.28]]}, {"site": "C5", "mean": 0.55, "tensor": [[0.27, -0.44, 0.04], [-0.37, 1.68, -0.26], [0.15, -0.67, -0.31]]}, {"site": "C6", "mean": -0.08, "tensor": [[-0.26, 0.11, 0.1], [-0.03, -0.18, -0.31], [-0.14, 0.63, 0.2]]}, {"site": "C7", "mean": -0.41, "tensor": [[-0.13, 0, -0.04], [0.12, -0.58, -0.16], [0.12, -0.88, -0.53]]}, {"site": "C8", "mean": 2.08, "tensor": [[0.6, -0.34, 0.33], [-0.42, 2.25, 0.48], [0.42, 0.24, 3.37]]}, {"site": "H1", "mean": 0.51, "tensor": [[0.48, 0.05, -0.15], [0.19, 0.47, -0.26], [-0.25, -0.13, 0.57]]}, {"site": "H2", "mean": 0.14, "tensor": [[0.19, 0.02, -0.02], [0.02, 0.13, 0.02], [-0.02, 0.02, 0.09]]}, {"site": "H3", "mean": 0.59, "tensor": [[0.61, 0.22, 0.1], [0.47, 0.77, 0.16], [0.17, 0.15, 0.37]]}, {"site": "H4", "mean": 0.53, "tensor": [[0.29, -0.04, -0.01], [-0.06, 0.75, 0.26], [-0.02, 0.22, 0.54]]}, {"site": "H5", "mean": 0.6, "tensor": [[0.53, -0.27, 0.24], [-0.27, 0.56, -0.19], [0.37, -0.35, 0.7]]}, {"site": "H6", "mean": 1.24, "tensor": [[0.34, 0.05, 0], [-0.02, 1.25, 1.08], [-0.07, 1.79, 2.12]]}, {"site": "H7", "mean": 0.62, "tensor": [[0.36, -0.03, -0.01], [0.01, 0.6, 0.09], [-0.04, 0.2, 0.89]]}, {"site": "H8", "mean": 0.51, "tensor": [[0.48, -0.08, -0.01], [-0.08, 0.44, -0.04], [-0.02, -0.1, 0.6]]}, {"site": "H9", "mean": 0.66, "tensor": [[0.35, -0.01, 0.04], [0.05, 0.69, 0.22], [0, 0.16, 0.95]]}, {"site": "H10", "mean": 0.58, "tensor": [[0.51, -0.07, 0.23], [-0.13, 0.38, -0.26], [0.22, -0.15, 0.85]]}, {"site": "H11", "mean": 0.15, "tensor": [[0.21, 0.01, -0.03], [0.02, 0.14, 0.04], [-0.03, 0.04, 0.1]]}, {"site": "O1", "mean": -1.23, "tensor": [[-0.67, 0.34, -0.06], [0.25, -1.76, -0.14], [-0.13, 0, -1.25]]}, {"site": "O2", "mean": -1.61, "tensor": [[-0.64, 0.07, -0.3], [0.11, -1.14, -0.57], [-0.27, -0.76, -3.06]]}, {"site": "O3", "mean": -1.19, "tensor": [[-0.66, 0.28, -0.1], [0.17, -1.84, 0.39], [-0.01, 0.32, -1.06]]}, {"site": "O4", "mean": -1.07, "tensor": [[-0.92, 0.11, -0.07], [0.11, -0.97, 0.1], [-0.01, 0.09, -1.31]]}, {"site": "O5", "mean": -1.13, "tensor": [[-0.54, 0.36, -0.13], [0.26, -2.01, 0.21], [-0.11, 0.24, -0.82]]}, {"site": "O6", "mean": -1.81, "tensor": [[-0.76, 0.15, -0.38], [0.21, -1.34, -0.43], [-0.48, -0.48, -3.33]]}, {"site": "O7", "mean": -1.45, "tensor": [[-0.77, 0.19, -0.11], [0.12, -2.16, -0.24], [-0.2, 0.01, -1.41]]}, {"site": "N", "mean": -0.77, "tensor": [[-0.65, 0.03, -0.09], [-0.15, -0.89, 0.03], [-0.13, 0.03, -0.75]]}]}, "ground_state": {"method": "r²SCAN+rVV10", "program": "dft", "energy_above_hull_meV_per_atom": 108, "magnetic_order": "none"}, "run_times": {"this_property": ["HSE06 single point (54 atoms, 12 k-points): 69 s on 16 vCPUs (Intel Xeon).", "HSE06 DFPT permittivity and Born charges with their ground state (54 atoms, 12 k-points, further k-points of its own for the field's response): 2.5 min on 32 vCPUs (Intel Xeon).", "Together these used 1.7 vCPU-hours."]}}